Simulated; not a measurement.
{"material": "amorphous La₀.₈Hf₀.₂O₁.₆ on 4H-SiC", "family": "amorphous insulators on GaN and silicon carbide", "design": {"channel": "4H-SiC", "host": "La", "guest": "Hf", "share": 0.2, "nitrogen": 0}, "what": "one periodic stack of amorphous La₀.₈Hf₀.₂O₁.₆ and 4H-SiC(0001), with two interfaces", "formula": "Hf7La28C120H24O68Si120", "method": "Quenched from the melt with the learned potential PET-MAD, and partly relaxed in r²SCAN with the channel's inner planes held. The barriers use this stack's line-up, HSE06 edges for the channel, and dielectric-dependent PBE0 edges for the vibrating glass. The channel is two mirrored halves, whose backs are capped with hydrogen and face each other across a gap.", "check_against_measurements": {"summary": "Barriers for holes were compared with 18 photoemission values from three groups, mostly of simple oxides on GaN. A change of insulator within one group's values was 0.63 eV off, against 1.03 eV for predicting no change, but among the metal oxides alone it was hardly better than predicting no change. Barriers for electrons failed the same check (1.6 eV off, no better than no change), and oxynitrides, the interface's own dipole and the other properties are unchecked.", "properties": {"barrier for holes": {"bar": "missed, with an error in a change of 0.63 eV, where 0.5 was allowed and predicting no change gives 1.03", "least_change_taken_as_resolved": "0.65 eV"}}, "failed": {"barrier for electrons": "an error in a change of 1.63 eV, against a bar of 0.50 and 1.60 for predicting no change"}}, "known_limit": "Against 12 measured cases on GaN and SiC, ten of this method's conduction edges were within about 0.8 eV, as often high as low. MgO's was about 3 eV too low, and that of an oxide of Al and Ti 1.5 eV too high. So a change in the barrier for electrons between insulators was no better than predicting none.", "caveats": ["By our own rule, a cell is partly crystallised if its cations' strongest Bragg peak is over half a perfect crystal's. Glassy ones have 0.15 to 0.4 of it, and some lie between.", "The hybrid's gaps of these glasses can miss those of real films by about 2 eV either way. Silica's is 9.9 eV against a measured 8.9 (Afanas'ev and Stesmans, 2000), and MgO's barriers on GaN are 2.3 eV for holes and 0.1 for electrons, against a measured 1.2 and 2.8 (Supardan and colleagues, 2019)."], "quench_ps": 13.8, "partly_crystallised": false, "strongest_bragg_peak_of_the_cations": 0.315, "barriers_ev": {"electrons": 0.553, "holes": 1.676}, "r2scan_gap_at_one_k_point_ev": 1.246, "largest_force_left_ev_angstrom": 0.1, "structure_from_learned_potential": {"lattice_angstrom": [[9.228, 5.328, 0.0], [-9.228, 5.328, 0.0], [0.0, 0.0, 46.152]], "sites_fractional": [["Si", 0.9977, 0.4993, 0.5959], ["Si", 0.1663, 0.8347, 0.5948], ["Si", 0.9963, 0.9981, 0.5935], ["Si", 0.1634, 0.3295, 0.5936], ["Si", 0.3317, 0.6676, 0.5924], ["Si", 0.3324, 0.1658, 0.595], ["Si", 0.4941, 0.5028, 0.5927], ["Si", 0.6661, 0.8337, 0.5929], ["Si", 0.4986, 0.998, 0.5939], ["Si", 0.6634, 0.3335, 0.5948], ["Si", 0.8264, 0.6635, 0.5938], ["Si", 0.83, 0.1663, 0.5934], ["C", 0.1634, 0.6667, 0.5811], ["C", 0.3328, 0.0002, 0.5807], ["C", 0.1656, 0.1637, 0.5806], ["C", 0.3269, 0.4988, 0.5793], ["C", 0.4997, 0.8335, 0.5797], ["C", 0.4968, 0.3338, 0.581], ["C", 0.6635, 0.6672, 0.5795], ["C", 0.8318, 0.0002, 0.5798], ["C", 0.6632, 0.1664, 0.5807], ["C", 0.8316, 0.4985, 0.5809], ["C", 0.9975, 0.8314, 0.581], ["C", 0.9978, 0.3334, 0.5808], ["Si", 0.1654, 0.6664, 0.5396], ["Si", 0.3332, 0.0002, 0.5395], ["Si", 0.1667, 0.166, 0.5394], ["Si", 0.3319, 0.4996, 0.5388], ["Si", 0.5001, 0.8336, 0.5389], ["Si", 0.4993, 0.3331, 0.5396], ["Si", 0.6663, 0.6669, 0.5389], ["Si", 0.8332, 0.0, 0.539], ["Si", 0.6659, 0.1668, 0.5394], ["Si", 0.8332, 0.4995, 0.5397], ["Si", 0.9997, 0.8329, 0.5396], ["Si", 0.9996, 0.3338, 0.5395], ["C", 0.1667, 0.5, 0.5257], ["C", 0.3333, 0.8333, 0.5257], ["C", 0.1667, 1.0, 0.5257], ["C", 0.3333, 0.3333, 0.5257], ["C", 0.5, 0.6667, 0.5257], ["C", 0.5, 0.1667, 0.5257], ["C", 0.6667, 0.5, 0.5257], ["C", 0.8333, 0.8333, 0.5257], ["C", 0.6667, 1.0, 0.5257], ["C", 0.8333, 0.3333, 0.5257], ["C", 0.0, 0.6667, 0.5257], ["C", 0.0, 0.1667, 0.5257], ["Si", 0.1667, 0.5, 0.4847], ["Si", 0.3333, 0.8333, 0.4847], ["Si", 0.1667, 1.0, 0.4847], ["Si", 0.3333, 0.3333, 0.4847], ["Si", 0.5, 0.6667, 0.4847], ["Si", 0.5, 0.1667, 0.4847], ["Si", 0.6667, 0.5, 0.4847], ["Si", 0.8333, 0.8333, 0.4847], ["Si", 0.6667, 1.0, 0.4847], ["Si", 0.8333, 0.3333, 0.4847], ["Si", 0.0, 0.6667, 0.4847], ["Si", 0.0, 0.1667, 0.4847], ["C", 0.1667, 0.6667, 0.471], ["C", 0.3333, 0.0, 0.471], ["C", 0.1667, 0.1667, 0.471], ["C", 0.3333, 0.5, 0.471], ["C", 0.5, 0.8333, 0.471], ["C", 0.5, 0.3333, 0.471], ["C", 0.6667, 0.6667, 0.471], ["C", 0.8333, 0.0, 0.471], ["C", 0.6667, 0.1667, 0.471], ["C", 0.8333, 0.5, 0.471], ["C", 0.0, 0.8333, 0.471], ["C", 0.0, 0.3333, 0.471], ["Si", 0.1667, 0.6667, 0.4301], ["Si", 0.3333, 0.0, 0.4301], ["Si", 0.1667, 0.1667, 0.4301], ["Si", 0.3333, 0.5, 0.4301], ["Si", 0.5, 0.8333, 0.4301], ["Si", 0.5, 0.3333, 0.4301], ["Si", 0.6667, 0.6667, 0.4301], ["Si", 0.8333, 0.0, 0.4301], ["Si", 0.6667, 0.1667, 0.4301], ["Si", 0.8333, 0.5, 0.4301], ["Si", 0.0, 0.8333, 0.4301], ["Si", 0.0, 0.3333, 0.4301], ["C", 1.0, 0.5, 0.4166], ["C", 0.1667, 0.8333, 0.4166], ["C", 0.0, 0.0, 0.4166], ["C", 0.1667, 0.3333, 0.4166], ["C", 0.3333, 0.6667, 0.4166], ["C", 0.3333, 0.1667, 0.4166], ["C", 0.5, 0.5, 0.4166], ["C", 0.6667, 0.8333, 0.4166], ["C", 0.5, 1.0, 0.4166], ["C", 0.6667, 0.3333, 0.4166], ["C", 0.8333, 0.6667, 0.4166], ["C", 0.8333, 0.1667, 0.4166], ["Si", 1.0, 0.5, 0.3756], ["Si", 0.1667, 0.8333, 0.3756], ["Si", 0.0, 0.0, 0.3756], ["Si", 0.1667, 0.3333, 0.3756], ["Si", 0.3333, 0.6667, 0.3756], ["Si", 0.3333, 0.1667, 0.3756], ["Si", 0.5, 0.5, 0.3756], ["Si", 0.6667, 0.8333, 0.3756], ["Si", 0.5, 1.0, 0.3756], ["Si", 0.6667, 0.3333, 0.3756], ["Si", 0.8333, 0.6667, 0.3756], ["Si", 0.8333, 0.1667, 0.3756], ["C", 0.1667, 0.6667, 0.3619], ["C", 0.3333, 0.0, 0.3619], ["C", 0.1667, 0.1667, 0.3619], ["C", 0.3333, 0.5, 0.3619], ["C", 0.5, 0.8333, 0.3619], ["C", 0.5, 0.3333, 0.3619], ["C", 0.6667, 0.6667, 0.3619], ["C", 0.8333, 0.0, 0.3619], ["C", 0.6667, 0.1667, 0.3619], ["C", 0.8333, 0.5, 0.3619], ["C", 0.0, 0.8333, 0.3619], ["C", 0.0, 0.3333, 0.3619], ["H", 0.1667, 0.6667, 0.3387], ["H", 0.3333, 0.0, 0.3387], ["H", 0.1667, 0.1667, 0.3387], ["H", 0.3333, 0.5, 0.3387], ["H", 0.5, 0.8333, 0.3387], ["H", 0.5, 0.3333, 0.3387], ["H", 0.6667, 0.6667, 0.3387], ["H", 0.8333, 0.0, 0.3387], ["H", 0.6667, 0.1667, 0.3387], ["H", 0.8333, 0.5, 0.3387], ["H", 0.0, 0.8333, 0.3387], ["H", 0.0, 0.3333, 0.3387], ["Si", 0.0011, 0.5025, 0.9987], ["Si", 0.169, 0.8373, 0.9989], ["Si", 0.0046, 0.006, 0.0011], ["Si", 0.1684, 0.3312, 0.0008], ["Si", 0.3337, 0.6663, 0.999], ["Si", 0.3381, 0.1714, 0.9996], ["Si", 0.5009, 0.5017, 0.0029], ["Si", 0.6729, 0.8373, 0.9986], ["Si", 0.5043, 0.0056, 0.9996], ["Si", 0.6692, 0.3412, 0.9996], ["Si", 0.8373, 0.6706, 0.0004], ["Si", 0.8354, 0.1681, 0.9994], ["C", 0.1685, 0.6694, 0.0129], ["C", 0.336, 0.0026, 0.0131], ["C", 0.1715, 0.1686, 0.0147], ["C", 0.3335, 0.5016, 0.0141], ["C", 0.5027, 0.835, 0.0122], ["C", 0.5026, 0.3359, 0.0146], ["C", 0.6699, 0.6703, 0.0137], ["C", 0.8352, 0.0028, 0.0141], ["C", 0.6702, 0.1725, 0.013], ["C", 0.8362, 0.5038, 0.0137], ["C", 0.0031, 0.8368, 0.0137], ["C", 0.0015, 0.3353, 0.0132], ["Si", 0.1669, 0.6672, 0.054], ["Si", 0.3335, 0.0002, 0.0541], ["Si", 0.1675, 0.1668, 0.0549], ["Si", 0.3334, 0.5003, 0.0548], ["Si", 0.5004, 0.8336, 0.0538], ["Si", 0.5003, 0.3337, 0.055], ["Si", 0.6669, 0.6672, 0.0546], ["Si", 0.8334, 0.0005, 0.0545], ["Si", 0.6674, 0.1678, 0.0541], ["Si", 0.834, 0.5004, 0.0544], ["Si", 0.0007, 0.8338, 0.0545], ["Si", 0.9999, 0.3336, 0.0542], ["C", 0.1667, 0.5, 0.0681], ["C", 0.3333, 0.8333, 0.0681], ["C", 0.1667, 1.0, 0.0681], ["C", 0.3333, 0.3333, 0.0681], ["C", 0.5, 0.6667, 0.0681], ["C", 0.5, 0.1667, 0.0681], ["C", 0.6667, 0.5, 0.0681], ["C", 0.8333, 0.8333, 0.0681], ["C", 0.6667, 1.0, 0.0681], ["C", 0.8333, 0.3333, 0.0681], ["C", 0.0, 0.6667, 0.0681], ["C", 0.0, 0.1667, 0.0681], ["Si", 0.1667, 0.5, 0.1091], ["Si", 0.3333, 0.8333, 0.1091], ["Si", 0.1667, 1.0, 0.1091], ["Si", 0.3333, 0.3333, 0.1091], ["Si", 0.5, 0.6667, 0.1091], ["Si", 0.5, 0.1667, 0.1091], ["Si", 0.6667, 0.5, 0.1091], ["Si", 0.8333, 0.8333, 0.1091], ["Si", 0.6667, 1.0, 0.1091], ["Si", 0.8333, 0.3333, 0.1091], ["Si", 0.0, 0.6667, 0.1091], ["Si", 0.0, 0.1667, 0.1091], ["C", 0.1667, 0.6667, 0.1228], ["C", 0.3333, 0.0, 0.1228], ["C", 0.1667, 0.1667, 0.1228], ["C", 0.3333, 0.5, 0.1228], ["C", 0.5, 0.8333, 0.1228], ["C", 0.5, 0.3333, 0.1228], ["C", 0.6667, 0.6667, 0.1228], ["C", 0.8333, 0.0, 0.1228], ["C", 0.6667, 0.1667, 0.1228], ["C", 0.8333, 0.5, 0.1228], ["C", 0.0, 0.8333, 0.1228], ["C", 0.0, 0.3333, 0.1228], ["Si", 0.1667, 0.6667, 0.1637], ["Si", 0.3333, 0.0, 0.1637], ["Si", 0.1667, 0.1667, 0.1637], ["Si", 0.3333, 0.5, 0.1637], ["Si", 0.5, 0.8333, 0.1637], ["Si", 0.5, 0.3333, 0.1637], ["Si", 0.6667, 0.6667, 0.1637], ["Si", 0.8333, 0.0, 0.1637], ["Si", 0.6667, 0.1667, 0.1637], ["Si", 0.8333, 0.5, 0.1637], ["Si", 0.0, 0.8333, 0.1637], ["Si", 0.0, 0.3333, 0.1637], ["C", 1.0, 0.5, 0.1772], ["C", 0.1667, 0.8333, 0.1772], ["C", 0.0, 0.0, 0.1772], ["C", 0.1667, 0.3333, 0.1772], ["C", 0.3333, 0.6667, 0.1772], ["C", 0.3333, 0.1667, 0.1772], ["C", 0.5, 0.5, 0.1772], ["C", 0.6667, 0.8333, 0.1772], ["C", 0.5, 1.0, 0.1772], ["C", 0.6667, 0.3333, 0.1772], ["C", 0.8333, 0.6667, 0.1772], ["C", 0.8333, 0.1667, 0.1772], ["Si", 1.0, 0.5, 0.2182], ["Si", 0.1667, 0.8333, 0.2182], ["Si", 0.0, 0.0, 0.2182], ["Si", 0.1667, 0.3333, 0.2182], ["Si", 0.3333, 0.6667, 0.2182], ["Si", 0.3333, 0.1667, 0.2182], ["Si", 0.5, 0.5, 0.2182], ["Si", 0.6667, 0.8333, 0.2182], ["Si", 0.5, 1.0, 0.2182], ["Si", 0.6667, 0.3333, 0.2182], ["Si", 0.8333, 0.6667, 0.2182], ["Si", 0.8333, 0.1667, 0.2182], ["C", 0.1667, 0.6667, 0.2319], ["C", 0.3333, 0.0, 0.2319], ["C", 0.1667, 0.1667, 0.2319], ["C", 0.3333, 0.5, 0.2319], ["C", 0.5, 0.8333, 0.2319], ["C", 0.5, 0.3333, 0.2319], ["C", 0.6667, 0.6667, 0.2319], ["C", 0.8333, 0.0, 0.2319], ["C", 0.6667, 0.1667, 0.2319], ["C", 0.8333, 0.5, 0.2319], ["C", 0.0, 0.8333, 0.2319], ["C", 0.0, 0.3333, 0.2319], ["H", 0.1667, 0.6667, 0.2551], ["H", 0.3333, 0.0, 0.2551], ["H", 0.1667, 0.1667, 0.2551], ["H", 0.3333, 0.5, 0.2551], ["H", 0.5, 0.8333, 0.2551], ["H", 0.5, 0.3333, 0.2551], ["H", 0.6667, 0.6667, 0.2551], ["H", 0.8333, 0.0, 0.2551], ["H", 0.6667, 0.1667, 0.2551], ["H", 0.8333, 0.5, 0.2551], ["H", 0.0, 0.8333, 0.2551], ["H", 0.0, 0.3333, 0.2551], ["La", 0.4449, 0.5685, 0.7317], ["O", 0.0603, 0.5109, 0.6967], ["La", 0.1948, 0.7083, 0.7314], ["O", 0.5823, 0.3456, 0.9012], ["O", 0.8284, 0.5903, 0.9099], ["O", 0.9753, 0.6351, 0.7552], ["La", 0.3167, 0.1445, 0.7269], ["O", 0.327, 0.6529, 0.9637], ["O", 0.6587, 0.9788, 0.6801], ["O", 0.2977, 0.9511, 0.7528], ["La", 0.2046, 0.4956, 0.6618], ["La", 0.9172, 0.2662, 0.8646], ["O", 0.6, 0.8644, 0.8173], ["O", 0.8303, 0.1564, 0.9638], ["Hf", 0.8563, 0.0093, 0.937], ["Hf", 0.3518, 0.002, 0.6591], ["O", 0.4683, 0.6476, 0.683], ["O", 0.1722, 0.3243, 0.966], ["O", 0.0985, 0.131, 0.7262], ["La", 0.4037, 0.8947, 0.7956], ["O", 0.8451, 0.6811, 0.8372], ["La", 0.0797, 0.0207, 0.832], ["O", 0.8376, 0.6722, 0.965], ["La", 0.7954, 0.0782, 0.7963], ["O", 0.4825, 0.5154, 0.6272], ["O", 0.8908, 0.9012, 0.6839], ["Hf", 0.8282, 0.0075, 0.6567], ["O", 0.2774, 0.1827, 0.8728], ["O", 0.1828, 0.9605, 0.6854], ["O", 0.9999, 0.5031, 0.9636], ["La", 0.5882, 0.0302, 0.7276], ["O", 0.4776, 0.3616, 0.7479], ["O", 0.4036, 0.7446, 0.8819], ["O", 0.6932, 0.8416, 0.9635], ["O", 0.1636, 0.3191, 0.6288], ["O", 0.8221, 0.159, 0.6288], ["O", 0.8091, 0.0519, 0.7452], ["La", 0.9998, 0.2882, 0.727], ["O", 0.3471, 0.4184, 0.9169], ["O", 0.8917, 0.0534, 0.8458], ["La", 0.1816, 0.6726, 0.8632], ["O", 0.4463, 0.5056, 0.8113], ["O", 0.1751, 0.8468, 0.6305], ["O", 0.6687, 0.8455, 0.6294], ["O", 0.6794, 0.9713, 0.9137], ["O", 0.9895, 0.1978, 0.913], ["La", 0.5447, 0.4276, 0.6628], ["O", 0.3736, 0.0485, 0.8317], ["O", 0.4035, 0.048, 0.9068], ["O", 0.5996, 0.1026, 0.7775], ["O", 0.4917, 0.9836, 0.63], ["La", 0.9054, 0.9027, 0.7383], ["O", 0.0011, 0.4985, 0.6318], ["La", 0.9298, 0.5436, 0.8053], ["La", 0.4687, 0.2902, 0.7992], ["O", 0.5114, 0.0155, 0.9644], ["O", 0.0097, 0.0199, 0.9663], ["O", 0.9835, 0.996, 0.6293], ["Hf", 0.7461, 0.5278, 0.8695], ["O", 0.9137, 0.4882, 0.8596], ["La", 0.8134, 0.3259, 0.6665], ["Hf", 0.992, 0.744, 0.933], ["O", 0.7699, 0.5253, 0.6868], ["La", 0.5986, 0.5181, 0.935], ["La", 0.2059, 0.4394, 0.8015], ["La", 0.6562, 0.1959, 0.9295], ["O", 0.7034, 0.4734, 0.789], ["O", 0.4794, 0.1659, 0.6863], ["O", 0.1926, 0.6673, 0.8117], ["O", 0.3416, 0.6796, 0.6281], ["La", 0.219, 0.152, 0.9252], ["O", 0.9462, 0.326, 0.8093], ["O", 0.7719, 0.2776, 0.7187], ["O", 0.2073, 0.2169, 0.8066], ["O", 0.9705, 0.9073, 0.9164], ["O", 0.6593, 0.3324, 0.6303], ["O", 0.3571, 0.8394, 0.682], ["O", 0.3182, 0.3604, 0.6908], ["La", 0.3854, 0.8389, 0.9292], ["O", 0.3518, 0.1852, 0.9649], ["O", 0.1636, 0.8388, 0.9633], ["O", 0.6872, 0.6807, 0.7482], ["Hf", 0.4978, 0.8074, 0.6581], ["O", 0.9623, 0.2061, 0.6777], ["La", 0.6855, 0.6911, 0.8007], ["La", 0.1508, 0.1532, 0.6678], ["La", 0.9673, 0.7388, 0.6642], ["O", 0.6595, 0.1548, 0.8711], ["O", 0.1363, 0.7024, 0.9114], ["La", 0.6454, 0.8632, 0.8686], ["O", 0.4367, 0.7828, 0.748], ["O", 0.5691, 0.3647, 0.8464], ["O", 0.6226, 0.6267, 0.88], ["O", 0.6632, 0.3551, 0.9644], ["O", 0.8097, 0.6566, 0.6287], ["O", 0.9062, 0.9233, 0.7905], ["O", 0.3344, 0.1583, 0.6315], ["Hf", 0.4703, 0.1626, 0.8691], ["La", 0.1381, 0.4493, 0.9326], ["O", 0.202, 0.4849, 0.7514], ["La", 0.3839, 0.4381, 0.8677], ["La", 0.7411, 0.4733, 0.7372], ["O", 0.17, 0.4502, 0.859]]}, "structure_after_r2scan": {"lattice_angstrom": [[9.228, 5.328, 0.0], [-9.228, 5.328, 0.0], [0.0, 0.0, 46.152]], "sites_fractional": [["Si", 0.9975, 0.4981, 0.5955], ["Si", 0.1654, 0.8332, 0.5944], ["Si", 0.9958, 0.9972, 0.5933], ["Si", 0.1633, 0.3283, 0.5932], ["Si", 0.3313, 0.6661, 0.5924], ["Si", 0.3321, 0.1645, 0.5948], ["Si", 0.494, 0.5014, 0.5928], ["Si", 0.6652, 0.8324, 0.5927], ["Si", 0.4979, 0.9964, 0.5938], ["Si", 0.6633, 0.3322, 0.5946], ["Si", 0.8264, 0.6625, 0.5935], ["Si", 0.8295, 0.1649, 0.5932], ["C", 0.1634, 0.6657, 0.5809], ["C", 0.3324, 0.999, 0.5806], ["C", 0.1653, 0.1626, 0.5804], ["C", 0.3272, 0.4979, 0.5793], ["C", 0.499, 0.8322, 0.5796], ["C", 0.4968, 0.3328, 0.5809], ["C", 0.6632, 0.6661, 0.5795], ["C", 0.8311, 0.999, 0.5796], ["C", 0.6628, 0.1651, 0.5806], ["C", 0.8313, 0.4975, 0.5808], ["C", 0.9971, 0.8307, 0.5807], ["C", 0.9974, 0.3319, 0.5806], ["Si", 0.1655, 0.6661, 0.5396], ["Si", 0.3332, 0.0, 0.5395], ["Si", 0.1667, 0.1658, 0.5394], ["Si", 0.3319, 0.4995, 0.5389], ["Si", 0.5, 0.8333, 0.5389], ["Si", 0.4993, 0.3329, 0.5397], ["Si", 0.6661, 0.6667, 0.539], ["Si", 0.833, 0.9998, 0.539], ["Si", 0.6658, 0.1665, 0.5395], ["Si", 0.8332, 0.4993, 0.5397], ["Si", 0.9997, 0.8327, 0.5396], ["Si", 0.9995, 0.3335, 0.5396], ["C", 0.1667, 0.5, 0.5257], ["C", 0.3333, 0.8333, 0.5257], ["C", 0.1667, 1.0, 0.5257], ["C", 0.3333, 0.3333, 0.5257], ["C", 0.5, 0.6667, 0.5257], ["C", 0.5, 0.1667, 0.5257], ["C", 0.6667, 0.5, 0.5257], ["C", 0.8333, 0.8333, 0.5257], ["C", 0.6667, 1.0, 0.5257], ["C", 0.8333, 0.3333, 0.5257], ["C", 0.0, 0.6667, 0.5257], ["C", 0.0, 0.1667, 0.5257], ["Si", 0.1667, 0.5, 0.4847], ["Si", 0.3333, 0.8333, 0.4847], ["Si", 0.1667, 1.0, 0.4847], ["Si", 0.3333, 0.3333, 0.4847], ["Si", 0.5, 0.6667, 0.4847], ["Si", 0.5, 0.1667, 0.4847], ["Si", 0.6667, 0.5, 0.4847], ["Si", 0.8333, 0.8333, 0.4847], ["Si", 0.6667, 1.0, 0.4847], ["Si", 0.8333, 0.3333, 0.4847], ["Si", 0.0, 0.6667, 0.4847], ["Si", 0.0, 0.1667, 0.4847], ["C", 0.1667, 0.6667, 0.471], ["C", 0.3333, 0.0, 0.471], ["C", 0.1667, 0.1667, 0.471], ["C", 0.3333, 0.5, 0.471], ["C", 0.5, 0.8333, 0.471], ["C", 0.5, 0.3333, 0.471], ["C", 0.6667, 0.6667, 0.471], ["C", 0.8333, 0.0, 0.471], ["C", 0.6667, 0.1667, 0.471], ["C", 0.8333, 0.5, 0.471], ["C", 0.0, 0.8333, 0.471], ["C", 0.0, 0.3333, 0.471], ["Si", 0.1667, 0.6667, 0.4301], ["Si", 0.3333, 0.0, 0.4301], ["Si", 0.1667, 0.1667, 0.4301], ["Si", 0.3333, 0.5, 0.4301], ["Si", 0.5, 0.8333, 0.4301], ["Si", 0.5, 0.3333, 0.4301], ["Si", 0.6667, 0.6667, 0.4301], ["Si", 0.8333, 0.0, 0.4301], ["Si", 0.6667, 0.1667, 0.4301], ["Si", 0.8333, 0.5, 0.4301], ["Si", 0.0, 0.8333, 0.4301], ["Si", 0.0, 0.3333, 0.4301], ["C", 1.0, 0.5, 0.4166], ["C", 0.1667, 0.8333, 0.4166], ["C", 0.0, 0.0, 0.4166], ["C", 0.1667, 0.3333, 0.4166], ["C", 0.3333, 0.6667, 0.4166], ["C", 0.3333, 0.1667, 0.4166], ["C", 0.5, 0.5, 0.4166], ["C", 0.6667, 0.8333, 0.4166], ["C", 0.5, 1.0, 0.4166], ["C", 0.6667, 0.3333, 0.4166], ["C", 0.8333, 0.6667, 0.4166], ["C", 0.8333, 0.1667, 0.4166], ["Si", 1.0, 0.5, 0.3756], ["Si", 0.1667, 0.8333, 0.3756], ["Si", 0.0, 0.0, 0.3756], ["Si", 0.1667, 0.3333, 0.3756], ["Si", 0.3333, 0.6667, 0.3756], ["Si", 0.3333, 0.1667, 0.3756], ["Si", 0.5, 0.5, 0.3756], ["Si", 0.6667, 0.8333, 0.3756], ["Si", 0.5, 1.0, 0.3756], ["Si", 0.6667, 0.3333, 0.3756], ["Si", 0.8333, 0.6667, 0.3756], ["Si", 0.8333, 0.1667, 0.3756], ["C", 0.1667, 0.6667, 0.3619], ["C", 0.3333, 0.0, 0.3619], ["C", 0.1667, 0.1667, 0.3619], ["C", 0.3333, 0.5, 0.3619], ["C", 0.5, 0.8333, 0.3619], ["C", 0.5, 0.3333, 0.3619], ["C", 0.6667, 0.6667, 0.3619], ["C", 0.8333, 0.0, 0.3619], ["C", 0.6667, 0.1667, 0.3619], ["C", 0.8333, 0.5, 0.3619], ["C", 0.0, 0.8333, 0.3619], ["C", 0.0, 0.3333, 0.3619], ["H", 0.1667, 0.6667, 0.3387], ["H", 0.3333, 0.0, 0.3387], ["H", 0.1667, 0.1667, 0.3387], ["H", 0.3333, 0.5, 0.3387], ["H", 0.5, 0.8333, 0.3387], ["H", 0.5, 0.3333, 0.3387], ["H", 0.6667, 0.6667, 0.3387], ["H", 0.8333, 0.0, 0.3387], ["H", 0.6667, 0.1667, 0.3387], ["H", 0.8333, 0.5, 0.3387], ["H", 0.0, 0.8333, 0.3387], ["H", 0.0, 0.3333, 0.3387], ["Si", 0.0025, 0.5005, 0.998], ["Si", 0.1682, 0.8357, 0.9986], ["Si", 0.0046, 0.0044, 0.0011], ["Si", 0.167, 0.3281, 0.0007], ["Si", 0.3349, 0.6667, 0.9989], ["Si", 0.337, 0.17, 0.9991], ["Si", 0.5002, 0.5005, 0.0094], ["Si", 0.673, 0.8374, 0.9985], ["Si", 0.5035, 0.003, 0.9993], ["Si", 0.6719, 0.3374, 0.9997], ["Si", 0.838, 0.667, 0.0002], ["Si", 0.8353, 0.1657, 0.9993], ["C", 0.169, 0.6684, 0.0125], ["C", 0.3355, 0.0018, 0.0126], ["C", 0.1717, 0.1672, 0.0147], ["C", 0.3328, 0.5, 0.0141], ["C", 0.5032, 0.834, 0.0122], ["C", 0.5037, 0.3348, 0.0142], ["C", 0.6694, 0.6682, 0.0132], ["C", 0.8355, 0.0011, 0.0141], ["C", 0.6696, 0.1695, 0.013], ["C", 0.8373, 0.5014, 0.0135], ["C", 0.002, 0.8346, 0.0134], ["C", 0.0017, 0.3335, 0.013], ["Si", 0.167, 0.6674, 0.0537], ["Si", 0.3328, 0.9997, 0.0538], ["Si", 0.1671, 0.1661, 0.0548], ["Si", 0.3321, 0.5, 0.0555], ["Si", 0.5005, 0.834, 0.0537], ["Si", 0.5004, 0.3325, 0.0556], ["Si", 0.6678, 0.6678, 0.0553], ["Si", 0.8333, 0.0006, 0.0544], ["Si", 0.6678, 0.1673, 0.0541], ["Si", 0.8349, 0.5, 0.0542], ["Si", 0.0009, 0.8333, 0.0543], ["Si", 0.9995, 0.3329, 0.0539], ["C", 0.1667, 0.5, 0.0681], ["C", 0.3333, 0.8333, 0.0681], ["C", 0.1667, 1.0, 0.0681], ["C", 0.3333, 0.3333, 0.0681], ["C", 0.5, 0.6667, 0.0681], ["C", 0.5, 0.1667, 0.0681], ["C", 0.6667, 0.5, 0.0681], ["C", 0.8333, 0.8333, 0.0681], ["C", 0.6667, 1.0, 0.0681], ["C", 0.8333, 0.3333, 0.0681], ["C", 0.0, 0.6667, 0.0681], ["C", 0.0, 0.1667, 0.0681], ["Si", 0.1667, 0.5, 0.1091], ["Si", 0.3333, 0.8333, 0.1091], ["Si", 0.1667, 1.0, 0.1091], ["Si", 0.3333, 0.3333, 0.1091], ["Si", 0.5, 0.6667, 0.1091], ["Si", 0.5, 0.1667, 0.1091], ["Si", 0.6667, 0.5, 0.1091], ["Si", 0.8333, 0.8333, 0.1091], ["Si", 0.6667, 1.0, 0.1091], ["Si", 0.8333, 0.3333, 0.1091], ["Si", 0.0, 0.6667, 0.1091], ["Si", 0.0, 0.1667, 0.1091], ["C", 0.1667, 0.6667, 0.1228], ["C", 0.3333, 0.0, 0.1228], ["C", 0.1667, 0.1667, 0.1228], ["C", 0.3333, 0.5, 0.1228], ["C", 0.5, 0.8333, 0.1228], ["C", 0.5, 0.3333, 0.1228], ["C", 0.6667, 0.6667, 0.1228], ["C", 0.8333, 0.0, 0.1228], ["C", 0.6667, 0.1667, 0.1228], ["C", 0.8333, 0.5, 0.1228], ["C", 0.0, 0.8333, 0.1228], ["C", 0.0, 0.3333, 0.1228], ["Si", 0.1667, 0.6667, 0.1637], ["Si", 0.3333, 0.0, 0.1637], ["Si", 0.1667, 0.1667, 0.1637], ["Si", 0.3333, 0.5, 0.1637], ["Si", 0.5, 0.8333, 0.1637], ["Si", 0.5, 0.3333, 0.1637], ["Si", 0.6667, 0.6667, 0.1637], ["Si", 0.8333, 0.0, 0.1637], ["Si", 0.6667, 0.1667, 0.1637], ["Si", 0.8333, 0.5, 0.1637], ["Si", 0.0, 0.8333, 0.1637], ["Si", 0.0, 0.3333, 0.1637], ["C", 1.0, 0.5, 0.1772], ["C", 0.1667, 0.8333, 0.1772], ["C", 0.0, 0.0, 0.1772], ["C", 0.1667, 0.3333, 0.1772], ["C", 0.3333, 0.6667, 0.1772], ["C", 0.3333, 0.1667, 0.1772], ["C", 0.5, 0.5, 0.1772], ["C", 0.6667, 0.8333, 0.1772], ["C", 0.5, 1.0, 0.1772], ["C", 0.6667, 0.3333, 0.1772], ["C", 0.8333, 0.6667, 0.1772], ["C", 0.8333, 0.1667, 0.1772], ["Si", 1.0, 0.5, 0.2182], ["Si", 0.1667, 0.8333, 0.2182], ["Si", 0.0, 0.0, 0.2182], ["Si", 0.1667, 0.3333, 0.2182], ["Si", 0.3333, 0.6667, 0.2182], ["Si", 0.3333, 0.1667, 0.2182], ["Si", 0.5, 0.5, 0.2182], ["Si", 0.6667, 0.8333, 0.2182], ["Si", 0.5, 1.0, 0.2182], ["Si", 0.6667, 0.3333, 0.2182], ["Si", 0.8333, 0.6667, 0.2182], ["Si", 0.8333, 0.1667, 0.2182], ["C", 0.1667, 0.6667, 0.2319], ["C", 0.3333, 0.0, 0.2319], ["C", 0.1667, 0.1667, 0.2319], ["C", 0.3333, 0.5, 0.2319], ["C", 0.5, 0.8333, 0.2319], ["C", 0.5, 0.3333, 0.2319], ["C", 0.6667, 0.6667, 0.2319], ["C", 0.8333, 0.0, 0.2319], ["C", 0.6667, 0.1667, 0.2319], ["C", 0.8333, 0.5, 0.2319], ["C", 0.0, 0.8333, 0.2319], ["C", 0.0, 0.3333, 0.2319], ["H", 0.1667, 0.6667, 0.2551], ["H", 0.3333, 0.0, 0.2551], ["H", 0.1667, 0.1667, 0.2551], ["H", 0.3333, 0.5, 0.2551], ["H", 0.5, 0.8333, 0.2551], ["H", 0.5, 0.3333, 0.2551], ["H", 0.6667, 0.6667, 0.2551], ["H", 0.8333, 0.0, 0.2551], ["H", 0.6667, 0.1667, 0.2551], ["H", 0.8333, 0.5, 0.2551], ["H", 0.0, 0.8333, 0.2551], ["H", 0.0, 0.3333, 0.2551], ["La", 0.4445, 0.5583, 0.732], ["O", 0.0574, 0.5049, 0.6956], ["La", 0.1931, 0.6953, 0.7306], ["O", 0.5961, 0.3419, 0.9003], ["O", 0.8142, 0.6019, 0.9084], ["O", 0.9736, 0.609, 0.7548], ["La", 0.3063, 0.1295, 0.727], ["O", 0.3306, 0.6494, 0.9638], ["O", 0.6573, 0.9761, 0.6796], ["O", 0.2891, 0.9354, 0.7519], ["La", 0.2054, 0.4903, 0.6614], ["La", 0.9182, 0.2449, 0.8643], ["O", 0.5873, 0.8471, 0.8163], ["O", 0.8293, 0.152, 0.9637], ["Hf", 0.8576, 0.0045, 0.9371], ["Hf", 0.3486, 0.9956, 0.6586], ["O", 0.4666, 0.6431, 0.6832], ["O", 0.1763, 0.3248, 0.966], ["O", 0.0888, 0.1184, 0.7262], ["La", 0.3948, 0.8758, 0.7945], ["O", 0.8781, 0.6698, 0.8357], ["La", 0.0718, 0.9932, 0.8295], ["O", 0.8328, 0.6634, 0.9649], ["La", 0.7835, 0.0592, 0.7961], ["O", 0.4819, 0.5117, 0.6274], ["O", 0.8851, 0.8923, 0.6833], ["Hf", 0.8267, 0.0026, 0.6565], ["O", 0.2834, 0.1748, 0.873], ["O", 0.1777, 0.9519, 0.685], ["O", 0.0025, 0.4993, 0.9628], ["La", 0.5808, 0.0217, 0.7268], ["O", 0.4756, 0.345, 0.7473], ["O", 0.3896, 0.7232, 0.8844], ["O", 0.6957, 0.8381, 0.9638], ["O", 0.164, 0.317, 0.6284], ["O", 0.8211, 0.156, 0.6286], ["O", 0.7991, 0.0385, 0.7451], ["La", 0.9949, 0.2771, 0.7267], ["O", 0.3581, 0.4127, 0.9166], ["O", 0.8826, 0.0289, 0.8453], ["La", 0.1705, 0.6514, 0.8623], ["O", 0.4424, 0.4838, 0.8095], ["O", 0.1724, 0.8439, 0.6302], ["O", 0.6668, 0.8435, 0.6291], ["O", 0.682, 0.9677, 0.9139], ["O", 0.9913, 0.1961, 0.9134], ["La", 0.5412, 0.4195, 0.6626], ["O", 0.3589, 0.0211, 0.8326], ["O", 0.4093, 0.0469, 0.9074], ["O", 0.5879, 0.0949, 0.7779], ["O", 0.4893, 0.9798, 0.6298], ["La", 0.8928, 0.8891, 0.7376], ["O", 0.0005, 0.4964, 0.6315], ["La", 0.9313, 0.5225, 0.8035], ["La", 0.4698, 0.2689, 0.7979], ["O", 0.5093, 0.0088, 0.9641], ["O", 0.0121, 0.02, 0.9663], ["O", 0.9833, 0.9949, 0.629], ["Hf", 0.7504, 0.5184, 0.8682], ["O", 0.9076, 0.4617, 0.8632], ["La", 0.8139, 0.3216, 0.6659], ["Hf", 0.9853, 0.7388, 0.9326], ["O", 0.7675, 0.5182, 0.6867], ["La", 0.594, 0.4899, 0.9364], ["La", 0.2046, 0.4169, 0.8006], ["La", 0.6587, 0.1816, 0.9288], ["O", 0.7031, 0.4596, 0.7893], ["O", 0.473, 0.1591, 0.6861], ["O", 0.1918, 0.6472, 0.8112], ["O", 0.3409, 0.6761, 0.6281], ["La", 0.2198, 0.1438, 0.9242], ["O", 0.9454, 0.3039, 0.8087], ["O", 0.7673, 0.2665, 0.7181], ["O", 0.207, 0.1922, 0.8044], ["O", 0.9744, 0.9079, 0.9167], ["O", 0.6586, 0.3296, 0.6301], ["O", 0.3549, 0.8344, 0.6819], ["O", 0.3159, 0.3534, 0.6907], ["La", 0.3708, 0.8311, 0.9292], ["O", 0.3581, 0.1949, 0.9646], ["O", 0.1603, 0.8365, 0.9628], ["O", 0.6833, 0.6653, 0.7492], ["Hf", 0.4967, 0.8026, 0.6581], ["O", 0.9636, 0.2023, 0.6772], ["La", 0.6852, 0.6714, 0.804], ["La", 0.1504, 0.1478, 0.6672], ["La", 0.9656, 0.7318, 0.6638], ["O", 0.6483, 0.1205, 0.8678], ["O", 0.1255, 0.6973, 0.9105], ["La", 0.6304, 0.8604, 0.8676], ["O", 0.4356, 0.7737, 0.7477], ["O", 0.5729, 0.3456, 0.8457], ["O", 0.6307, 0.6264, 0.8658], ["O", 0.6652, 0.3459, 0.9644], ["O", 0.8111, 0.6564, 0.6284], ["O", 0.8982, 0.9048, 0.7903], ["O", 0.334, 0.156, 0.6313], ["Hf", 0.4684, 0.1462, 0.8678], ["La", 0.1459, 0.4464, 0.9319], ["O", 0.2016, 0.471, 0.7508], ["La", 0.3881, 0.429, 0.8659], ["La", 0.7367, 0.4609, 0.737], ["O", 0.1688, 0.4321, 0.8582]]}, "definitions": "The barrier for holes is the channel's valence edge less the insulator's, and that for electrons is the insulator's conduction edge less the channel's. By our own rule, the glass's valence edge passes over one filled level for every 20 anions, which in oxides usually puts it 0.2 to 0.7 eV under the highest, and with nitrogen can put it further. Its conduction edge passes over up to as many empty levels that are spread over fewer than ten atoms.", "run_times": ["r²SCAN and HSE06 on the channel's crystal (8 atoms): 8 s on 16 vCPUs (Intel Xeon).", "melt, quench and vibrations of the glass with PET-MAD, 6 runs (91 atoms): 1,328 to 1,493 s each on 4 vCPUs (AMD EPYC).", "r²SCAN relaxation of the glass in the DFT code, 6 runs (91 atoms): 168 to 348 s each on 16 vCPUs (AMD EPYC, Intel Xeon).", "levels of the glass in the DFT code, once with HSE06 and twice with dielectric-dependent PBE0, 6 runs (91 atoms): 283 to 843 s each on 16 vCPUs (AMD EPYC, Intel Xeon).", "melt and quench of the insulator on the channel with PET-MAD, 10 runs (271 atoms): 712 to 1,707 s each on 16 vCPUs (AMD EPYC, Intel Xeon).", "r²SCAN relaxation of the stack in the DFT code, 10 runs (367 atoms): 239 to 702 s each on 16 vCPUs (AMD EPYC, Intel Xeon)."]}